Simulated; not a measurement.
{"formula": "AuInAs2", "space_group": "P2/m", "property": "electric field gradients and quadrupole couplings", "method": {"name": "r²SCAN", "program": "dft", "known_error": "These runs use's own PAW data, which differ from the ground state's."}, "notes": ["The gradients are for atoms at rest. Vzz is the tensor's principal value of largest size. A coupling is the size of eQVzz/h, for the isotope's tabulated quadrupole moment Q (Stone, IAEA, INDC(NDS)-0833, 2021).", "Spin–orbit coupling is left out, which can move the gradients at and beside Au and In. In our tests it moved some heavy elements' by next to nothing, and Bi's in Bi₂Se₃ by over half."], "caution": "Some of these results are doubtful; see the notes after them.", "values": {"sites": {"Au": {"Vzz_1e21_V_per_m2": 26.4, "asymmetry": 0.33, "Vzz_axis": "at 90° to its shortest bond (to As)", "isotope": "197Au", "quadrupole_coupling_size_MHz": 349, "highest_NQR_line_MHz": 177}, "In": {"Vzz_1e21_V_per_m2": -3.38, "asymmetry": 0.89, "isotope": "115In", "quadrupole_coupling_size_MHz": 63.0, "highest_NQR_line_MHz": 9.8}, "As": {"Vzz_1e21_V_per_m2": 6.83, "asymmetry": 0.14, "isotope": "75As", "quadrupole_coupling_size_MHz": 51.4, "highest_NQR_line_MHz": 25.8}}}, "structure": {"cell": {"a": 4.654, "b": 3.933, "c": 5.102, "beta": 106.16}, "sites": [["Au", "1a", 0, 0, 0], ["In", "1g", 0.5, 0, 0.5], ["As", "2n", 0.2629, 0.5, 0.8226]], "relaxed_in": "r²SCAN", "starting_structure": "a calculated one from the Alexandria database"}, "ground_state": {"method": "r²SCAN", "program": "dft", "energy_above_hull_meV_per_atom": 132, "magnetic_order": "none"}, "notes_on_the_results": {"notes": ["By Löwdin's projections in the DFT code, Au's d orbitals hold 9.53 electrons, and dxy + dx²−y² − (dxz + dyz)/2 − dz² is −0.10, with z along the axis of Vzz. These counts move charge from anions to cations, so they compare only between sites with like neighbours, and to about 0.03 electron. A positive imbalance makes Vzz more positive, but uneven p orbitals, which aren't counted, often outweigh it.", "The gradient at Au is less sure than the known error says. Those of linear gold(I) were 11 to 38% too small, and those of square-planar gold(III) up to 1.9 mm/s off, most of all where the measured one is near zero.", "At In and As, a coarser mesh of k-points may change the gradient by up to a quarter, or by 0.04 × 10²¹ V/m² where it is small.", "Where the asymmetry is near 1, Vzz's sign and axis say little.", "The remaining notes are on the crystal's structure and ground state.", "Another structure of this formula, one from Alexandria in space group C2/m, lies 78 meV per atom below the crystal."]}, "run_times": {"this_property": ["r²SCAN single point with electric field gradients (4 atoms, 11,520 k-points): 2.0 min on 16 vCPUs (Intel Xeon).", "r²SCAN single point with electric field gradients on a coarser k-mesh as a check (4 atoms, 4,368 k-points): 2.6 min on 4 vCPUs (Intel Xeon).", "r²SCAN single point (4 atoms, 2,340 k-points): 24 s on 16 vCPUs (Intel Xeon).", "Together these used 49 vCPU-minutes."]}}